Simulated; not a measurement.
{"formula": "CsPb2InBr8", "space_group": "P-1", "property": "Bader charges", "method": {"name": "r²SCAN+rVV10, with Bader's analysis of the density", "program": "our DFT code", "known_error": "In our tests on over 100 crystals, our DFT code's and VASP's mean charges of an element differed by 0.01 e in the median, and by about 0.3 e at most, in perchlorates, where our DFT code's match a calculation with all the electrons."}, "notes": ["A Bader charge is not an oxidation state: in a salt it's usually smaller, and in an alloy it also counts how the atoms share the space.", "Our own script averages the atoms' charges, and gives any maximum of the density on a bond between two like atoms of a non-metal or metalloid to those atoms.", "The values leave out spin–orbit coupling.", "The remaining notes are on the crystal's structure and ground state.", "Without spin–orbit coupling, the gap in r²SCAN+rVV10 of a halide of Tl or Pb is typically about 10% too narrow."], "structure": {"cell": {"a": 6.919, "b": 7.344, "c": 8.505, "alpha": 91.05, "beta": 73.12, "gamma": 91.56}, "sites": [["Cs", "1a", 0, 0, 0], ["Pb", "2i", 0.4785, 0.4526, 0.2638], ["In", "1f", 0.5, 0, 0.5], ["Br", "2i", 0.2094, 0.7411, 0.5904], ["Br", "2i", 0.2246, 0.548, 0.0515], ["Br", "2i", 0.2357, 0.2564, 0.6368], ["Br", "2i", 0.4132, 0.051, 0.2145]], "relaxed_in": "r²SCAN+rVV10", "starting_structure": "a calculated one from the Alexandria database"}, "values": {"mean_charges_e": {"Cs": 0.87, "Pb": 1.2, "In": 1.52, "Br": -0.6}, "mean_basin_volumes_Å3": {"Cs": 38.8, "Pb": 26.2, "In": 14.9, "Br": 38.2}}, "ground_state": {"method": "r²SCAN+rVV10", "program": "our DFT code", "energy_above_hull_meV_per_atom": 27, "magnetic_order": "none"}, "run_times": {"this_property": ["Our DFT code, r²SCAN+rVV10 single point with Bader charges (12 atoms, 96 k-points): 18 s on 16 vCPUs (Intel Xeon)."]}}